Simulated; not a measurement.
{"material": "amorphous Ga₂Ge₂O₇ on monolayer WSe₂", "family": "amorphous insulators on monolayer channels", "design": {"channel": "WSe2", "host": "Ga", "guest": "Ge", "share": 0.5, "nitrogen": 0}, "what": "one periodic stack of amorphous Ga₂Ge₂O₇ and monolayer WSe₂, with two interfaces", "formula": "Ga26W12Ge26H8O95Se24", "method": "A stack is periodic, with one perfect trigonal prismatic sheet of 12 formula units between the two faces of a film of the insulator. The film was melted and quenched alone by the learned potential PET-MAD, with every mass set to 25 u, and four hydrogens on each face, which extra anions balance (two H₂O in an oxide). Restraints kept it within 21 Å, the anions apart, and each hydrogen on an anion near its face. That potential, with D3's dispersion, laid the sheet on the film and set the stack's height. Then r²SCAN+rVV10 relaxed its atoms for up to about eight steps at Γ, and r²SCAN at one other k-point lined up the sheet and the film's middle by the potentials at their atoms. The insulator's edges are medians over 6 cells of the glass alone, which PET-MAD quenched and r²SCAN relaxed. They are from PBE0 with 1/ε∞ of exact exchange, in one snapshot of PET-MAD's zero-point and 300 K vibrations. The sheet is cut from the 2H crystal, as r²SCAN+rVV10 relaxes that. Its edges are the free sheet's in HSE06, each moved as spin–orbit coupling moves r²SCAN's. The code is our DFT code, but for the crystal, the spin–orbit shifts and the glass's ε∞, which are VASP's.", "check_against_measurements": {"summary": "This method failed its check, against 20 barriers for holes by photoemission on MoS₂ and WS₂ of one or more layers. A change of insulator was 1.31 eV off (root mean square), where 0.5 was allowed and predicting no change gives 1.28. The values were 1.0 eV off, and the worst, one each of TiO₂ and ZnO, 2.5 eV. Three changes of channel on silica were 0.95 eV off, against 0.57. Six conduction edges by internal photoemission were from 0.4 eV too low to 1.4 eV too high. These figures are from before hydrogen was tethered to the anions in the melt. The channel's gap, which the barrier for electrons subtracts, is unchecked, as are the density, the permittivity and the bonds.", "properties": {}}, "caveats": ["The barriers rest on the dipoles of the film's faces, which the potential and the assumed amount of hydrogen set, and the standard errors leave that out. The potential feels no long-range field, and nothing keeps a film unpolarised. So a stack's barriers are for the film's middle, between faces whose own can differ by 2 eV. An insulator that is grown on a sheet may meet it quite differently, and its screening of the sheet's gap isn't included.", "A stack has a gap if r²SCAN gives it over 0.3 eV at its one k-point. The others are averaged in, and the mean is unsound if they are the majority.", "By our own rule, a cell is partly crystallised if its cations' strongest Bragg peak is over half a perfect crystal's. Glassy ones have 0.15 to 0.4 of it, and some lie between.", "The hybrid's gaps of these glasses can miss those of real films by about 2 eV either way. Silica's is 9.9 eV against a measured 8.9 (Afanas'ev and Stesmans, 2000).", "The quick quench leaves defects in some films, such as molecules of water, or silicon with under four anions."], "this_stack": {"electron_barrier_ev": -0.575, "hole_barrier_ev": 4.515, "r2scan_gap_at_one_k_point_ev": 1.048}, "mean_of_all_stacks": {"electron_barrier_ev": -0.627, "hole_barrier_ev": 4.566, "percent_with_a_gap": 93.75}, "partly_crystallised": false, "strongest_bragg_peak_of_the_cations": 0.264, "closest_pair_across_without_hydrogen": {"atoms": "Se–O", "angstrom": 2.88}, "hydrogens_on_no_anion": 0, "oxygens_with_two_or_more_hydrogens": 1, "quench_ps": 15.0, "structure_from_learned_potential": {"lattice_angstrom": [[11.424, 0.0, 0.0], [-5.712, 9.894, 0.0], [0.0, 0.0, 26.303]], "sites_fractional": [["W", 0.1597, 0.6735, 0.073], ["Se", 0.8254, 0.3406, 0.0089], ["Se", 0.8274, 0.3408, 0.1356], ["W", 0.3263, 0.0078, 0.0733], ["Se", 0.9938, 0.6735, 0.0094], ["Se", 0.9928, 0.674, 0.1358], ["W", 0.1599, 0.1739, 0.0717], ["Se", 0.8262, 0.8394, 0.0086], ["Se", 0.8264, 0.8417, 0.1351], ["W", 0.3267, 0.5072, 0.0724], ["Se", 0.9932, 0.1739, 0.0081], ["Se", 0.9911, 0.1734, 0.1333], ["W", 0.4934, 0.8405, 0.0733], ["Se", 0.161, 0.5087, 0.0091], ["Se", 0.1587, 0.5053, 0.1355], ["W", 0.4933, 0.3415, 0.0726], ["Se", 0.1605, 0.0066, 0.0092], ["Se", 0.1584, 0.0076, 0.1354], ["W", 0.6596, 0.6738, 0.0724], ["Se", 0.3273, 0.3413, 0.0089], ["Se", 0.3252, 0.3397, 0.1355], ["W", 0.8253, 0.0063, 0.0714], ["Se", 0.4929, 0.6747, 0.0094], ["Se", 0.4931, 0.6731, 0.1361], ["W", 0.66, 0.1743, 0.0728], ["Se", 0.3269, 0.8417, 0.0111], ["Se", 0.3262, 0.8404, 0.1366], ["W", 0.8262, 0.5072, 0.0725], ["Se", 0.4928, 0.1737, 0.0099], ["Se", 0.4936, 0.1751, 0.1362], ["W", 0.9928, 0.8403, 0.0723], ["Se", 0.6599, 0.5074, 0.0092], ["Se", 0.6601, 0.5078, 0.136], ["W", 0.9926, 0.341, 0.0714], ["Se", 0.6582, 0.0064, 0.0095], ["Se", 0.6612, 0.0079, 0.1359], ["O", 0.0601, 0.5289, 0.465], ["O", 0.2393, 0.0754, 0.7704], ["O", 0.0915, 0.7807, 0.4204], ["Ga", 0.3572, 0.9414, 0.3283], ["O", 0.4103, 0.3296, 0.3719], ["O", 0.8108, 0.2147, 0.7456], ["O", 0.5338, 0.601, 0.5395], ["O", 0.3038, 0.6361, 0.5807], ["O", 0.8197, 0.5029, 0.4131], ["O", 0.4, 0.9664, 0.7282], ["Ga", 0.9735, 0.6464, 0.7935], ["Ga", 0.2191, 0.1874, 0.7281], ["O", 0.0463, 0.2054, 0.5579], ["O", 0.0423, 0.1365, 0.7347], ["Ga", 0.3641, 0.6671, 0.6489], ["O", 0.2042, 0.9686, 0.3274], ["O", 0.2611, 0.4617, 0.503], ["Ge", 0.5587, 0.7307, 0.3316], ["Ge", 0.8553, 0.874, 0.5001], ["O", 0.9008, 0.1201, 0.3543], ["O", 0.2467, 0.1926, 0.6593], ["Ga", 0.7554, 0.7369, 0.7567], ["O", 0.4515, 0.5676, 0.6485], ["O", 0.2, 0.8086, 0.5365], ["O", 0.1481, 0.1198, 0.3802], ["O", 0.0266, 0.7887, 0.6282], ["Ga", 0.5887, 0.4151, 0.402], ["O", 0.9753, 0.0001, 0.638], ["Ge", 0.8408, 0.8384, 0.2833], ["O", 0.5204, 0.3987, 0.6319], ["Ga", 0.6894, 0.3873, 0.7831], ["O", 0.1905, 0.4037, 0.6453], ["O", 0.2552, 0.6622, 0.8], ["Ge", 0.4376, 0.5144, 0.4869], ["O", 0.0779, 0.407, 0.7486], ["O", 0.4913, 0.8432, 0.6568], ["Ga", 0.7592, 0.0298, 0.769], ["Ge", 0.1703, 0.8903, 0.5885], ["O", 0.4274, 0.1113, 0.6252], ["O", 0.834, 0.9159, 0.7777], ["Ge", 0.3492, 0.3793, 0.6474], ["O", 0.9715, 0.0191, 0.4707], ["Ge", 0.341, 0.3968, 0.329], ["O", 0.2144, 0.6286, 0.6862], ["O", 0.8822, 0.4518, 0.7979], ["O", 0.5407, 0.4019, 0.7962], ["O", 0.6541, 0.5807, 0.3706], ["Ga", 0.1026, 0.1885, 0.4892], ["Ge", 0.6476, 0.9745, 0.5239], ["Ga", 0.2882, 0.1504, 0.3372], ["O", 0.807, 0.6193, 0.7804], ["O", 0.6346, 0.2306, 0.8185], ["O", 0.3188, 0.7429, 0.4725], ["Ga", 0.9534, 0.6297, 0.4557], ["Ge", 0.8553, 0.4764, 0.3505], ["O", 0.9662, 0.5449, 0.6751], ["O", 0.0658, 0.3921, 0.8422], ["O", 0.0449, 0.4436, 0.5736], ["O", 0.4151, 0.5688, 0.3205], ["O", 0.8784, 0.9927, 0.259], ["O", 0.6465, 0.1188, 0.378], ["Ge", 0.2, 0.4897, 0.8006], ["O", 0.7162, 0.3299, 0.6189], ["Ge", 0.426, 0.2257, 0.4861], ["O", 0.9167, 0.7721, 0.2444], ["Ge", 0.9545, 0.4501, 0.5189], ["Ga", 0.0721, 0.7964, 0.3471], ["O", 0.5358, 0.2396, 0.4309], ["O", 0.6965, 0.8618, 0.5019], ["O", 0.9076, 0.282, 0.6514], ["O", 0.0705, 0.7143, 0.8515], ["Ga", 0.1381, 0.143, 0.6012], ["O", 0.9012, 0.8298, 0.3476], ["O", 0.3525, 0.3735, 0.721], ["O", 0.5302, 0.0014, 0.8975], ["O", 0.1845, 0.0352, 0.5654], ["O", 0.761, 0.6194, 0.6247], ["O", 0.8723, 0.8081, 0.698], ["O", 0.1114, 0.7825, 0.745], ["Ge", 0.2797, 0.6608, 0.3205], ["O", 0.3179, 0.7523, 0.9045], ["Ga", 0.0671, 0.4082, 0.2988], ["O", 0.3846, 0.0395, 0.4787], ["O", 0.1664, 0.3486, 0.3399], ["Ge", 0.9299, 0.3249, 0.7945], ["Ge", 0.7651, 0.7413, 0.3931], ["O", 0.39, 0.9371, 0.3973], ["Ge", 0.633, 0.1913, 0.3222], ["O", 0.7055, 0.7999, 0.618], ["Ge", 0.9259, 0.9848, 0.7065], ["O", 0.7028, 0.1401, 0.275], ["Ga", 0.1157, 0.7207, 0.6765], ["Ga", 0.2329, 0.5514, 0.4425], ["Ga", 0.5325, 0.0591, 0.8329], ["O", 0.9218, 0.3744, 0.3363], ["O", 0.5376, 0.2682, 0.5374], ["O", 0.0777, 0.2869, 0.439], ["O", 0.3187, 0.2744, 0.2836], ["O", 0.5797, 0.955, 0.7894], ["Ga", 0.2044, 0.4322, 0.5709], ["O", 0.412, 0.5792, 0.4304], ["Ga", 0.5945, 0.6059, 0.6034], ["O", 0.5727, 0.649, 0.7498], ["O", 0.8316, 0.7441, 0.4534], ["Ge", 0.8732, 0.8098, 0.6219], ["O", 0.6804, 0.3653, 0.3332], ["O", 0.8535, 0.1547, 0.8264], ["Ge", 0.5402, 0.2682, 0.6027], ["O", 0.1248, 0.1674, 0.2224], ["O", 0.2708, 0.2123, 0.4843], ["Ge", 0.3313, 0.7645, 0.5387], ["O", 0.2618, 0.855, 0.6359], ["O", 0.6325, 0.0863, 0.667], ["O", 0.4568, 0.1191, 0.3097], ["Ga", 0.6728, 0.9398, 0.6395], ["O", 0.7768, 0.9937, 0.6981], ["O", 0.9464, 0.6307, 0.3199], ["O", 0.6638, 0.8165, 0.3832], ["O", 0.4532, 0.8006, 0.3187], ["O", 0.49, 0.8975, 0.5555], ["Ge", 0.2627, 0.9403, 0.7628], ["Ge", 0.2383, 0.7564, 0.8496], ["Ga", 0.8488, 0.1221, 0.2896], ["Ga", 0.9004, 0.2355, 0.5792], ["O", 0.3283, 0.9279, 0.8243], ["Ga", 0.442, 0.9818, 0.66], ["O", 0.9065, 0.8265, 0.5541], ["Ge", 0.7536, 0.2465, 0.6837], ["Ga", 0.2617, 0.8684, 0.4518], ["O", 0.9831, 0.2705, 0.2518], ["O", 0.2196, 0.7753, 0.3108], ["O", 0.8973, 0.5669, 0.5202], ["O", 0.6398, 0.0592, 0.4719], ["Ge", 0.5334, 0.0792, 0.4302], ["O", 0.6635, 0.7409, 0.2814], ["Ga", 0.793, 0.4954, 0.6541], ["O", 0.2996, 0.3358, 0.5814], ["O", 0.7124, 0.3689, 0.7113], ["O", 0.748, 0.0521, 0.5797], ["O", 0.8392, 0.2786, 0.5214], ["O", 0.1998, 0.588, 0.3771], ["Ge", 0.4666, 0.484, 0.7691], ["O", 0.5147, 0.4194, 0.4676], ["Ge", 0.0574, 0.2019, 0.3819], ["Ga", 0.0696, 0.4443, 0.6766], ["O", 0.3366, 0.4677, 0.8106], ["O", 0.2031, 0.5529, 0.2688], ["H", 0.9191, 0.6987, 0.2629], ["H", 0.053, 0.0832, 0.2364], ["H", 0.2038, 0.2069, 0.2463], ["H", 0.0471, 0.2421, 0.237], ["H", 0.5172, 0.9352, 0.7604], ["H", 0.4015, 0.8418, 0.9078], ["H", 0.9193, 0.1458, 0.8466], ["H", 0.5574, 0.0738, 0.9216]]}, "structure_after_r2scan": {"lattice_angstrom": [[11.424, 0.0, 0.0], [-5.712, 9.894, 0.0], [0.0, 0.0, 26.303]], "sites_fractional": [["W", 0.1459, 0.6698, 0.0726], ["Se", 0.8114, 0.3367, 0.0085], ["Se", 0.8136, 0.3374, 0.1358], ["W", 0.3125, 0.004, 0.0731], ["Se", 0.9798, 0.6699, 0.0087], ["Se", 0.9791, 0.6698, 0.1358], ["W", 0.146, 0.17, 0.0717], ["Se", 0.8125, 0.8358, 0.0085], ["Se", 0.8126, 0.8371, 0.1354], ["W", 0.3126, 0.5038, 0.072], ["Se", 0.9791, 0.17, 0.0079], ["Se", 0.9775, 0.1697, 0.1337], ["W", 0.4792, 0.8369, 0.073], ["Se", 0.1465, 0.5047, 0.0083], ["Se", 0.1452, 0.5021, 0.1356], ["W", 0.4797, 0.3375, 0.0723], ["Se", 0.1465, 0.0029, 0.0087], ["Se", 0.1448, 0.0034, 0.1356], ["W", 0.6457, 0.6701, 0.0722], ["Se", 0.3132, 0.3374, 0.0085], ["Se", 0.3123, 0.3369, 0.1352], ["W", 0.8119, 0.0027, 0.0716], ["Se", 0.4793, 0.6712, 0.0088], ["Se", 0.4789, 0.6694, 0.1361], ["W", 0.6462, 0.1704, 0.0727], ["Se", 0.3127, 0.8384, 0.0103], ["Se", 0.3121, 0.8366, 0.1366], ["W", 0.8125, 0.5035, 0.0722], ["Se", 0.4791, 0.1699, 0.0093], ["Se", 0.4798, 0.1713, 0.1363], ["W", 0.9793, 0.8363, 0.0722], ["Se", 0.646, 0.5038, 0.0087], ["Se", 0.6462, 0.5039, 0.1359], ["W", 0.979, 0.3375, 0.0714], ["Se", 0.6451, 0.0032, 0.0094], ["Se", 0.6471, 0.0037, 0.1362], ["O", 0.0658, 0.5301, 0.4667], ["O", 0.242, 0.0739, 0.7698], ["O", 0.0955, 0.7824, 0.4214], ["Ga", 0.3592, 0.9429, 0.3287], ["O", 0.4122, 0.333, 0.3724], ["O", 0.8151, 0.2142, 0.7451], ["O", 0.5368, 0.6011, 0.5401], ["O", 0.3074, 0.6358, 0.5805], ["O", 0.8265, 0.503, 0.4148], ["O", 0.4011, 0.9631, 0.7279], ["Ga", 0.9767, 0.6444, 0.7938], ["Ga", 0.2231, 0.1876, 0.7282], ["O", 0.0523, 0.2105, 0.5584], ["O", 0.0462, 0.1372, 0.7345], ["Ga", 0.368, 0.6672, 0.6485], ["O", 0.2081, 0.9714, 0.3322], ["O", 0.2628, 0.4569, 0.5041], ["Ge", 0.5616, 0.7351, 0.33], ["Ge", 0.8585, 0.8779, 0.5001], ["O", 0.9028, 0.1289, 0.3544], ["O", 0.2491, 0.1923, 0.6596], ["Ga", 0.7608, 0.7366, 0.7558], ["O", 0.4548, 0.5672, 0.6483], ["O", 0.2031, 0.8075, 0.5365], ["O", 0.149, 0.126, 0.3795], ["O", 0.0294, 0.7878, 0.6276], ["Ga", 0.5883, 0.4135, 0.4024], ["O", 0.9799, 0.0008, 0.6376], ["Ge", 0.8456, 0.842, 0.2835], ["O", 0.5245, 0.3983, 0.6325], ["Ga", 0.6931, 0.3883, 0.7829], ["O", 0.195, 0.404, 0.6456], ["O", 0.2492, 0.6604, 0.799], ["Ge", 0.4397, 0.5132, 0.4879], ["O", 0.0805, 0.4071, 0.7479], ["O", 0.4951, 0.8429, 0.6567], ["Ga", 0.762, 0.0289, 0.7685], ["Ge", 0.1733, 0.8889, 0.5882], ["O", 0.4314, 0.1131, 0.6267], ["O", 0.8374, 0.9156, 0.7765], ["Ge", 0.3535, 0.3789, 0.6478], ["O", 0.97, 0.0281, 0.4725], ["Ge", 0.3447, 0.3998, 0.3281], ["O", 0.2178, 0.6287, 0.6854], ["O", 0.8846, 0.4499, 0.7981], ["O", 0.5458, 0.4049, 0.7965], ["O", 0.6588, 0.5806, 0.373], ["Ga", 0.1081, 0.1964, 0.4882], ["Ge", 0.6497, 0.9748, 0.524], ["Ga", 0.2911, 0.1539, 0.3379], ["O", 0.8114, 0.6181, 0.7789], ["O", 0.6342, 0.2278, 0.8156], ["O", 0.3235, 0.7414, 0.4726], ["Ga", 0.9606, 0.6303, 0.456], ["Ge", 0.8586, 0.4792, 0.3514], ["O", 0.9693, 0.545, 0.6749], ["O", 0.0691, 0.3901, 0.8414], ["O", 0.0487, 0.4452, 0.5751], ["O", 0.4181, 0.5722, 0.3211], ["O", 0.8792, 0.9958, 0.2607], ["O", 0.6514, 0.1235, 0.3787], ["Ge", 0.2024, 0.4903, 0.8], ["O", 0.7201, 0.3302, 0.6186], ["Ge", 0.4272, 0.2232, 0.4864], ["O", 0.9336, 0.7878, 0.2455], ["Ge", 0.9593, 0.4531, 0.5204], ["Ga", 0.0735, 0.7984, 0.3479], ["O", 0.5362, 0.2387, 0.431], ["O", 0.697, 0.8605, 0.5028], ["O", 0.9111, 0.2822, 0.6514], ["O", 0.0722, 0.7161, 0.8514], ["Ga", 0.143, 0.1431, 0.6006], ["O", 0.9034, 0.8326, 0.3485], ["O", 0.3568, 0.3735, 0.7211], ["O", 0.5304, 0.9939, 0.8958], ["O", 0.1901, 0.0351, 0.5657], ["O", 0.7649, 0.6196, 0.6243], ["O", 0.8765, 0.8088, 0.6971], ["O", 0.113, 0.7824, 0.7445], ["Ge", 0.2813, 0.6634, 0.3206], ["O", 0.3206, 0.7429, 0.9031], ["Ga", 0.0683, 0.4116, 0.2955], ["O", 0.3883, 0.038, 0.4788], ["O", 0.1704, 0.3553, 0.3383], ["Ge", 0.9328, 0.3232, 0.7944], ["Ge", 0.7668, 0.7433, 0.3934], ["O", 0.3963, 0.9359, 0.3974], ["Ge", 0.6349, 0.1947, 0.3229], ["O", 0.7092, 0.8004, 0.618], ["Ge", 0.9304, 0.9858, 0.706], ["O", 0.7031, 0.1436, 0.2755], ["Ga", 0.119, 0.7207, 0.6767], ["Ga", 0.2325, 0.5439, 0.4418], ["Ga", 0.5355, 0.0586, 0.8332], ["O", 0.927, 0.3802, 0.3355], ["O", 0.5393, 0.2648, 0.5376], ["O", 0.0882, 0.2987, 0.4378], ["O", 0.3231, 0.2765, 0.2837], ["O", 0.5831, 0.9551, 0.7887], ["Ga", 0.2063, 0.4297, 0.5716], ["O", 0.4126, 0.5759, 0.4314], ["Ga", 0.5988, 0.6067, 0.6037], ["O", 0.5784, 0.6489, 0.7477], ["O", 0.8363, 0.7505, 0.4537], ["Ge", 0.8773, 0.8104, 0.6216], ["O", 0.6824, 0.368, 0.3355], ["O", 0.8546, 0.1535, 0.8261], ["Ge", 0.544, 0.2681, 0.6028], ["O", 0.126, 0.1739, 0.2227], ["O", 0.2697, 0.2046, 0.4846], ["Ge", 0.3345, 0.7639, 0.5384], ["O", 0.2653, 0.8557, 0.636], ["O", 0.6358, 0.0863, 0.6671], ["O", 0.4582, 0.122, 0.3119], ["Ga", 0.6763, 0.9402, 0.6393], ["O", 0.7815, 0.9949, 0.6974], ["O", 0.9468, 0.6339, 0.3211], ["O", 0.6636, 0.8161, 0.383], ["O", 0.4555, 0.8042, 0.3175], ["O", 0.4925, 0.8983, 0.5558], ["Ge", 0.2647, 0.9382, 0.763], ["Ge", 0.2395, 0.7555, 0.8504], ["Ga", 0.8501, 0.1263, 0.289], ["Ga", 0.9037, 0.2361, 0.5796], ["O", 0.33, 0.9258, 0.8241], ["Ga", 0.4454, 0.9813, 0.6601], ["O", 0.9108, 0.8296, 0.5538], ["Ge", 0.7572, 0.2466, 0.6838], ["Ga", 0.2673, 0.8663, 0.4509], ["O", 0.9833, 0.2722, 0.2505], ["O", 0.22, 0.7771, 0.3116], ["O", 0.9042, 0.5714, 0.5211], ["O", 0.6451, 0.063, 0.4726], ["Ge", 0.537, 0.0796, 0.4302], ["O", 0.6684, 0.7392, 0.2818], ["Ga", 0.7961, 0.4952, 0.6541], ["O", 0.3042, 0.3346, 0.5819], ["O", 0.7163, 0.3693, 0.711], ["O", 0.7514, 0.0531, 0.5797], ["O", 0.8441, 0.2814, 0.5221], ["O", 0.2054, 0.5952, 0.3783], ["Ge", 0.4713, 0.486, 0.769], ["O", 0.5144, 0.4163, 0.4689], ["Ge", 0.0609, 0.2106, 0.3803], ["Ga", 0.0732, 0.4447, 0.6763], ["O", 0.3425, 0.474, 0.8098], ["O", 0.2073, 0.5582, 0.2684], ["H", 0.9298, 0.7076, 0.2604], ["H", 0.058, 0.0861, 0.2354], ["H", 0.2071, 0.2109, 0.2451], ["H", 0.0477, 0.2423, 0.2357], ["H", 0.5199, 0.9338, 0.7599], ["H", 0.4038, 0.8319, 0.9081], ["H", 0.9135, 0.1437, 0.85], ["H", 0.5637, 0.0606, 0.9225]]}, "definitions": "The barrier for holes is the channel's valence edge less the insulator's, and that for electrons is the insulator's conduction edge less the channel's. By our own rule, the glass's valence edge passes over one filled level for every 20 anions, which in oxides usually puts it 0.2 to 0.7 eV under the highest, and with nitrogen can put it further. Its conduction edge passes over up to as many empty levels that are spread over fewer than ten atoms.", "run_times": ["r²SCAN and HSE06 on the channel in our DFT code, 2 runs (3 to 12 atoms): 24 to 45 s each on 16 vCPUs (AMD EPYC, Intel Xeon).", "melt, quench and vibrations of the glass with PET-MAD, 6 runs (121 atoms): 2,580 to 3,208 s each on 4 vCPUs (AMD EPYC).", "r²SCAN relaxation of the glass in our DFT code, 6 runs (121 atoms): 182 to 1,149 s each on 16 vCPUs (AMD EPYC, Intel Xeon).", "levels of the glass in our DFT code, once with HSE06 and twice with dielectric-dependent PBE0, 6 runs (121 atoms): 630 to 1,525 s each on 16 vCPUs (AMD EPYC, Intel Xeon).", "melt and quench of the film with PET-MAD, 16 runs (155 atoms): 2,557 to 3,363 s each on 4 vCPUs (AMD EPYC).", "relaxation of the sheet on the film with PET-MAD and D3, 16 runs (191 atoms): 334 to 988 s each on 4 vCPUs (AMD EPYC).", "r²SCAN+rVV10 relaxation of the stack in our DFT code, 16 runs (191 atoms): 135 to 217 s each on 16 vCPUs (AMD EPYC, Intel Xeon)."]}